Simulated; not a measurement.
{"step": "SiF* → F* + Si*", "face": "hexagonal MoSi₂(10-11)", "about": "Part of a network of reactions for the thermal atomic layer deposition of MoSi2 on itself. The slab was cut from the crystal at rev-vdW-DF2's lattice (a = 4.612, c = 6.600 Å), and is 6.8 Å thick, with its lowest 45% of atoms held and Si outermost. In rev-vdW-DF2 it had the lowest surface energy, by only 0.7%, of 24 endings of 6 low-index faces that aren't polar, each in its smallest cell, at chemical potentials midway between those of the film's equilibria with its two neighbouring solids. In rev-vdW-DF2's tests of this slab with Cl, CO and an adatom, a finer k-mesh than the energies' moved an energy of adsorption by up to 0.02 eV (1.5%), a wider cell (where the site was the same) by 0.02 eV (1.3%), and more held layers by 0.03 eV (2.0%), where the percentages are of those energies' mean size. The solid MoSi2 of a cycle's reactions is the usual form, against which this one's static energy is +0.028 eV an atom in rev-vdW-DF2. The film is taken to be this form of the crystal, though it may grow in another, or be amorphous.", "method": "Plane-wave PAW DFT in our DFT code. rev-vdW-DF2 made the structures and vibrations, from starts that learned potentials proposed, and r²SCAN+rVV10, optB88-vdW and RPBE are single points on those structures. optB88-vdW is close kin to rev-vdW-DF2, so their agreement shows little, and RPBE has no dispersion, so it binds large fragments too weakly. A star marks what is adsorbed. Each fragment is alone in its cell on a clean face, where a film that grows is crowded and rough. Energies are electronic, with no zero-point energy unless they say so. The slab is Mo18Si42, with its lowest 27 atoms held, in a cell of 1.07 nm² by 22.5 Å, with a dipole correction. Its k-mesh is 2×2 shifted for structures and 3×3 for energies, which are extrapolated from a Gaussian smearing of 0.2 eV. Each energy had a search for lower electronic states. rev-vdW-DF2's also tested for a magnet, and the other methods have spin only where it found one. Wavenumbers are with the slab held still, so by the reduced mass the stretch of a bond to one of its atoms is too low, by up to about half where that atom is much the lighter. Reactants and products are each at their lowest found, and apart, from runs that aren't among those timed here. Atoms count as bonded within 1.22 times the sum of their covalent radii plus 0.1 Å, and hollows of different stacking aren't told apart.", "search": "The learned potential PET-MAD began 18 scans and 40 guesses with the bonds half made, and refined the lowest, which it also tried at 24 other places. Another learned potential climbed from 32 copies of the lowest tops. DFT tried 4 of the lowest paths, and a lower one may exist. Moves between sites and conformers are taken to be faster than the step. One calculator jumped between all these structures, which is the likely cause of any warning on its trajectory's energy.", "known_errors": ["Against 15 barriers of small molecules on Ru, Rh, Ir and NiAl, derived from measurements (three are those of functionals that match molecular beams, one of them RPBE), the mean absolute error was 0.41 eV (46% of the mean size) in rev-vdW-DF2, 0.50 (55%) in r²SCAN+rVV10, 0.35 (39%) in optB88-vdW and 0.16 (18%) in RPBE. On average rev-vdW-DF2 put the 7 from the gas 0.56 eV (77%) too low, the 5 splittings on the surface 0.29 eV (31%) too low and the 3 recombinations 0.28 eV (22%) too high. In rev-vdW-DF2, 29 differences between them of over 0.2 eV (0.87 on average) were 58% off, and 86% had the right sign. So rev-vdW-DF2 missed our pass mark (0.2 eV and 25%, with differences under 50% off and 85% right in sign). RPBE met it. Trends between faces are barely tested. No measured case had a halogen, a precursor or a large ligand, or was on Mo or a silicide.", "A random 162 steps were searched again on PET-MAD alone, about three times as hard and from another seed. In rev-vdW-DF2 its top was over 0.1 eV lower (about 14% of a typical barrier) in 24, and that much higher in 11. Only 10 of the lower ones were converged saddles that lead to the products, and those were at most 0.5 eV lower.", "As a test of the program alone, VASP made r²SCAN+rVV10 single points on the same structures for 1099 steps of smaller fragments without spin. Its barriers differed from our DFT code's by a mean 0.004 eV (0.6% of their mean size), and by at most 0.03."], "outcome": "The top is a saddle that was converged on DFT's forces, with a negative curvature along its mode. DFT relaxations from its two sides gave the structures before and after it. Those could stop at 0.05 eV/Å, so either may be a shelf and no true minimum.", "top_above_the_reactants_eV": {"rev-vdW-DF2": 1.03, "r²SCAN+rVV10": 1.22, "optB88-vdW": 1.01, "RPBE": 1.1, "range": "0.21 eV, 19% of their mean size (0.21 eV without RPBE)"}, "reaction_energy_eV": {"rev-vdW-DF2": 0.1, "r²SCAN+rVV10": 0.06, "optB88-vdW": 0.07, "RPBE": 0.12, "range": "0.06 eV, of values near zero (0.04 eV without RPBE)", "signs": "agree"}, "rates": {"about": "By transition-state theory, at kT/h over the highest in free energy of the top and the two sides, with no tunnelling, diffusion or count of equivalent paths. Where two fragments meet, a constant is per site, and is to be multiplied by both coverages. The adsorbate's atoms vibrate harmonically on a rigid slab, with imaginary modes and those under 50 cm⁻¹ raised to that, which understates the entropy of what is loosely bound.", "°C": [200, 300, 400], "forward": {"rev-vdW-DF2_zero_point_change_to_the_top_eV": -0.03, "rev-vdW-DF2_prefactor_over_the_top_at_300_°C_per_s": "3.0e+12", "log10_rate_constant_per_s": {"rev-vdW-DF2": [1.8, 3.7, 5.0], "r²SCAN+rVV10": [-0.2, 2.0, 3.6], "optB88-vdW": [2.0, 3.8, 5.1], "RPBE": [1.0, 3.0, 4.5], "range": [2.2, 1.8, 1.5], "range_without_RPBE": [2.2, 1.8, 1.5]}}, "backward": {"rev-vdW-DF2_zero_point_change_to_the_top_eV": -0.02, "rev-vdW-DF2_prefactor_over_the_top_at_300_°C_per_s": "3.9e+12", "log10_rate_constant_per_s": {"rev-vdW-DF2": [2.8, 4.6, 5.8], "r²SCAN+rVV10": [0.4, 2.6, 4.1], "optB88-vdW": [2.7, 4.5, 5.7], "RPBE": [2.3, 4.1, 5.4], "range": [2.4, 2.0, 1.7], "range_without_RPBE": [2.4, 2.0, 1.7]}}}, "in_rev-vdW-DF2": {"apart": {"SiF*": "Si to 2 Mo and 3 Si", "F*": "F to 1 Si", "Si*": "Si to 1 Mo and 4 Si"}, "along_the_path": {"before": {"eV_against_the_top_on_the_structures_mesh": -1.04, "parting_F1–Si2_Å": 1.62, "bonded": "Si to 2 Mo and 2 Si"}, "top": {"eV_against_the_top_on_the_structures_mesh": 0.0, "parting_F1–Si2_Å": 2.06, "bonded": "F to 1 Si; Si to 2 Mo and 4 Si"}, "after": {"eV_against_the_top_on_the_structures_mesh": -0.62, "parting_F1–Si2_Å": 3.56, "bonded": "F to 1 Si; Si to 2 Mo and 3 Si"}}, "at_the_top": {"bonds_to_the_slab_Å": {"F1–Si(s)": [1.83], "Si2–Si(s)": [2.38, 2.74, 2.88, 2.89], "Si2–Mo(s)": [2.54, 2.66]}, "own_bonds_Å": {"F1–Si2": 2.06}, "bader_charge_e": -0.58, "bader_charges_e": {"F1": -0.88, "Si2": 0.3}, "work_function_eV": {"clean": 5.07, "with_it": 5.08}, "d_band_centre_of_the_bonded_atoms_when_clean_eV": -0.19, "largest_move_of_a_slab_atom_Å": 0.47, "wavenumbers_cm-1": "183i 149 195 226 281 385", "structure_Å": "F1 0.00 0.00 1.61; Si2 -1.59 0.58 0.43; Si(s) 1.19 -0.16 0.22; Mo(s) -0.47 -0.02 -1.78; Mo(s) -1.85 2.74 -1.10; Si(s) 0.63 2.13 -0.56; Si(s) -2.66 -1.35 -0.45; Si(s) -4.16 1.46 0.00"}}, "run_times": ["a search for a fragment's poses with the learned potential PET-MAD (62 atoms): 108 s on 16 vCPUs (AMD EPYC).", "a search for a step's saddles with the learned potential PET-MAD (62 atoms): 358 s on 16 vCPUs (AMD EPYC).", "rev-vdW-DF2 search for a saddle and its ends in our DFT code, with the learned potential PET-MAD choosing the steps, 2 runs (62 atoms): 277 to 475 s each on 16 vCPUs (AMD EPYC).", "rev-vdW-DF2 relaxation of a slab in our DFT code (60 atoms): 35 s on 16 vCPUs (Intel Xeon).", "rev-vdW-DF2 single point on a slab in our DFT code, with a search for lower electronic states, 3 runs (60 to 62 atoms): 17 to 257 s each on 16 vCPUs (AMD EPYC, Intel Xeon).", "r²SCAN+rVV10 single point on a slab in our DFT code, with a search for lower electronic states, 2 runs (60 to 62 atoms): 61 to 65 s each on 16 vCPUs (AMD EPYC).", "optB88-vdW single point on a slab in our DFT code, with a search for lower electronic states, 2 runs (60 to 62 atoms): 47 to 101 s each on 16 vCPUs (Intel Xeon).", "RPBE single point on a slab in our DFT code, with a search for lower electronic states, 2 runs (60 to 62 atoms): 18 to 34 s each on 16 vCPUs (AMD EPYC, Intel Xeon).", "searches for saddles and their ends with a learned potential, and not DFT (62 atoms): 20 s on one shared H100.", "rev-vdW-DF2 force constants of an adsorbate by finite differences in our DFT code (62 atoms): 69 s on 16 vCPUs (AMD EPYC)."]}